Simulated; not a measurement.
{"formula": "Ti4Ta2In3C3", "space_group": "C2/c", "property": "Bader charges", "method": {"name": "r²SCAN, with Bader's analysis of the density", "program": "our DFT code", "known_error": "In our tests on over 100 crystals, our DFT code's and VASP's mean charges of an element differed by 0.01 e in the median, and by about 0.3 e at most, in perchlorates, where our DFT code's match a calculation with all the electrons."}, "notes": ["A Bader charge is not an oxidation state: in a salt it's usually smaller, and in an alloy it also counts how the atoms share the space.", "Our own script averages the atoms' charges, and gives any maximum of the density on a bond between two like atoms of a non-metal or metalloid to those atoms.", "Electrons between the atoms, as in an electride, count as an atom's unless the density has a maximum there.", "The values leave out spin–orbit coupling."], "values": {"mean_charges_e": {"Ti": 1.47, "Ta": 1.31, "In": -0.74, "C": -2.1}, "mean_basin_volumes_Å3": {"Ti": 10.1, "Ta": 14.9, "In": 24.5, "C": 12.8}}, "structure": {"cell": {"a": 9.451, "b": 5.456, "c": 14.483, "beta": 102.58}, "sites": [["Ti", "8f", 0.1101, 0.0797, 0.0802], ["Ti", "8f", 0.2214, 0.0854, 0.4197], ["Ta", "8f", 0.0584, 0.415, 0.92], ["In", "4e", 0, 0.9186, 0.25], ["In", "8f", 0.1673, 0.4159, 0.2494], ["C", "4c", 0.25, 0.25, 0], ["C", "8f", 0.0835, 0.2492, 0.5]], "relaxed_in": "r²SCAN", "starting_structure": "a calculated one from the Open Quantum Materials Database"}, "ground_state": {"method": "r²SCAN", "program": "our DFT code", "energy_above_hull_meV_per_atom": 0, "magnetic_order": "none"}, "run_times": {"this_property": ["Our DFT code, r²SCAN single point with Bader charges (24 atoms, 243 k-points): 33 s on 16 vCPUs (AMD EPYC)."]}}